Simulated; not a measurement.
{"formula": "Pb2ZrTiO6", "space_group": "P4mm", "property": "piezoelectric response", "method": {"name": "r²SCAN, from the Berry phases and stresses of strained cells, the Born charges and the vibrations at Γ, at 0 K", "program": "dft", "known_error": "In our tests of r²SCAN on three crystals like wurtzite, d₃₃ was 2 to 20% from the measured one, and a soft crystal's coefficients, or those whose electrons' and atoms' parts largely cancel, can be much further off."}, "notes": ["The values leave out spin–orbit coupling.", "The remaining notes are on the crystal's structure and ground state.", "The gap in r²SCAN is typically 20 to 30% too narrow, by our tests."], "caution": "Some of these results are doubtful; see the notes after them.", "structure": {"cell": {"a": 3.999, "c": 8.565}, "sites": [["Pb", "1a", 0, 0, 0], ["Pb", "1a", 0, 0, 0.4698], ["Zr", "1b", 0.5, 0.5, 0.711], ["Ti", "1b", 0.5, 0.5, 0.2056], ["O", "1b", 0.5, 0.5, 0.4109], ["O", "1b", 0.5, 0.5, 0.9393], ["O", "2c", 0.5, 0, 0.1733], ["O", "2c", 0.5, 0, 0.6519]], "relaxed_in": "r²SCAN", "starting_structure": "a calculated one from the Materials Project"}, "values": {"largest_longitudinal_e_C_per_m2": null, "largest_longitudinal_d_pC_per_N": null, "largest_shear_d_pC_per_N": null, "size_of_hydrostatic_d_pC_per_N": null, "largest_longitudinal_g_mV_m_per_N": null, "largest_thickness_coupling_k2_percent": null, "largest_shear_thickness_coupling_k2_percent": null, "largest_clamped_film_e31f_C_per_m2": null, "largest_harvesting_figure_GPa": null, "e_C_per_m2": null, "d_pC_per_N": null}, "ground_state": {"method": "r²SCAN", "program": "dft", "energy_above_hull_meV_per_atom": 37, "magnetic_order": "none"}, "notes_on_the_results": {"notes": ["No reliable coefficients were found. The lowest vibration at Γ has a frequency of 7i cm⁻¹, which is within its error of zero, so the calculation can't tell whether the crystal would distort. That vibration's kinetic energy is 57% O, 29% Pb and 13% Zr.", "The remaining notes are on the crystal's structure and ground state.", "Another structure of this formula, one from the Materials Project in space group P4mm too but with its atoms arranged differently, lies 16 meV per atom below the crystal."]}, "run_times": {"this_property": ["r²SCAN DFPT Γ-point phonons, permittivity and Born charges with their ground state (10 atoms, 100 k-points, further k-points of its own for the field's response): 21 s on 16 vCPUs (AMD EPYC).", "r²SCAN DFPT Γ-point phonons with their ground state (10 atoms, 432 k-points): 55 s on 16 vCPUs (AMD EPYC).", "Together these used 20 vCPU-minutes."]}}